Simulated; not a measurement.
{"film": "amorphous In–Ga–Zn oxide (In:Ga:Zn = 3:1:1)", "defect": "one added O", "series": "Added O atoms in amorphous In–Ga–Zn oxide (In:Ga:Zn = 3:1:1), from site to site", "method": "Plane-wave PAW DFT in our DFT code, at the one k-point (¼, ¼, ¼) and at the film's own fixed lattice. r²SCAN found the structures, with the middle of a smooth cutoff at 330 eV in the searches and then at 540 eV. HSE06, DD-PBE0 and HISS are single points at those structures, at 510 eV. DD-PBE0 has 1/ε∞ = 0.26 of exact exchange, by the film's calculated ε∞, and HISS is a double range-separated hybrid. An even number of electrons was relaxed without spin, and then tested for a lower magnetic state in r²SCAN, but in the hybrids only at a peroxide's saddles with a narrow gap. \"HSE06, relaxed\" is no single point, but has each structure converged again in HSE06. At each charge DFT relaxed starting structures about the site. Where a first round of those gave a form of the wanted sort, with an even number of electrons, a learned potential proposed more. The lowest form of that sort was taken, which needn't be the lowest in the cell. Where hops were searched, it then settled, step by step, into any lower minimum that it reaches with its charge kept, either over less than 0.2 eV or, if that minimum is no hop away, by a way no higher than its lowest hop. The film wasn't annealed about it. At −2 the added O is an oxide ion like the rest, and is taken to be the one that is left over when all O are matched to the perfect film's sites by the least movement. At 0 two O are bonded, as a peroxide. The first starts lay within about 3.5 Å of the chosen O, and were followed wherever they relaxed to. The charge −1, which has one hole within 4.2 Å of the added O, was searched from their forms. A single hole counts as trapped if two atoms have at least 0.45 of its spin in r²SCAN, by Hirshfeld's moments. r²SCAN tends to spread a hole, and to distort the film too little about it. It may find none where a hybrid would, and the hybrids' single points may bind one too weakly. That, or a missed form, would make the correlation energy U too low. So a hole was also relaxed in HSE06 directly, with the metals pushed back from one O near the defect, and the spin set there. It began from r²SCAN's lowest minimum, or from the form with no hole, and r²SCAN's starts may include its result. In \"HSE06, relaxed\", levels and comparisons between sites take the lower of the two forms, unless that hole went over 4.2 Å away. Where it's over 0.1 eV the lower, those comparisons leave out the other methods' values that involve this charge, as a film's means always do. They leave out those values in every method where HSE06's hole didn't stay at the defect, and r²SCAN's lies over 0.2 eV above one that spread or went elsewhere. A formation energy has the Fermi level at the same method's conduction edge, counts O from ½O₂ at rest, and has Kumagai and Oba's correction for a charge's images. A level (q/q′) is the Fermi level at which those charges' lowest forms tie. Unless they say otherwise, levels are counted from the same method's conduction edge in the perfect cell, with its atoms at rest, so a positive one is in the band. The valence edge is that cell's highest filled level, and a level under it means that the holes would rather be in the band. Two charges' forms may lie at different places, and what is calculated from both then includes the energy of that move. The edges are from a 2×2×2 mesh through Γ. Electrons that spread over more than a quarter of the atoms are the band's, and give no value. Atoms' charges and spins, lengths and harmonic wavenumbers are r²SCAN's, the last with all but the defect's own atoms held. A free energy adds the ideal gases, those atoms' modes and an O₂'s spin states, less the chosen O's three modes for each O of the film that those atoms include or replace, and no other change in the film's vibrations or edges. To see whether the glass itself had relaxed, each of r²SCAN's forms was undone and relaxed, which can miss a gain. A form one hop away wasn't, and may include one. It's the end of a hop that was recorded, and others may end lower. In, Ga and Zn count as bonded to O, F or N within 2.65, 2.35 and 2.5 Å, and to Cl within 0.35 more. Two anions are bonded within 2.1 Å, or 2.3 with Cl. A metal's count of O leaves out an added O₂. Its bond to O is broken or made if it passes that length by 0.15 Å on both sides. Coordinates are in Å from the middle of the defect's anions, or from the O that has most of a lone hole, as are a form's distances to the chosen site and to other forms. The film's change leaves out any atom that is added or taken out, with its bonds.", "film's_making": "The film is modelled by 8 cubic, periodic and stoichiometric cells of 168 atoms, with no surface and no hydrogen of their own. A learned potential cooled each from a melt, at 10 K/ps from 1,900 to 700 K, at no pressure. r²SCAN relaxed the cells to zero pressure, though a cube keeps a shear stress of about 1 GPa, and aged them: it put a vacancy (neutral, and +2) or a proton at each O, or a hydride beside each metal atom, relaxed, undid that and relaxed again, and kept any form that was over 0.04 eV lower with no O–O or metal–metal bond. A wider search can still find lower ones. A sputtered or ALD film isn't made so, and its structure may differ.", "known_errors": "At 30 sites of ten such defects in three compositions, r²SCAN's search was repeated with up to twice the starts and other random shakes. Of their 55 forms, 51 kept their energy within 0.05 eV. The other four differed by 0.3 to 0.5 eV (20 to 35% of r²SCAN's mean gap), two each way, so a search can miss a lower form. In cells four times as large, relaxed again in r²SCAN at the lower cutoff and with no new search, 55 formation energies moved by 0.13 eV, and 39 levels by 0.12 (root mean squares; both about 9% of that gap). Those of charged added O, of two holes and of two trapped electrons moved by up to 0.5. At the same structures, 16 r²SCAN levels differed in VASP by 0.04 eV, and 47 formation energies by 0.08 (root mean squares; 3 and 6% of that gap). From each method's conduction edge, 27 two-electron levels of added O, and of N, F or Cl in an O's place, lay on average 0.60 eV higher in r²SCAN than in the RPA with G₀W₀'s edge, and 0.42 higher in HSE06 (20 and 14% of G₀W₀'s gap). DD-PBE0's and HISS's differed from the RPA's by 2 and 4% of it (root mean squares).", "lab_check": "No energy or level of this defect in an amorphous film was compared with a measurement, so those and their trends with composition are unchecked. We found no sound measured energy of a peroxide of In, Ga or Zn. In crystals, the enthalpies of making Li₂O₂, SrO₂ and BaO₂ from their metals' oxides and O₂ were compared with measured ones, at 298 K and with r²SCAN's harmonic modes. HSE06's were too high by 0.29 eV for each added O (a root mean square; 49% of their size), which misses our bar of 0.2 eV, DD-PBE0's by 49%, HISS's by 41% and r²SCAN's by 27%. HSE06's changes between metals were off by 17% of the measured changes, within our bar of 50%. HSE06's gap of amorphous InGaZnO₄ is 21% under measured ones, and DD-PBE0's and HISS's are 8 to 9% over.", "cell": {"atoms": "In42 Ga14 Zn14 O98", "side_Å": 13.01, "film's_density_g/cm³": 6.27}, "site": "cell 4, site 144, an O that was chosen at random, apart from its cell's others", "cell's_gap_eV": {"r²SCAN": 1.3, "HSE06": 2.39, "DD-PBE0": 3.17, "HISS": 3.3, "HSE06, relaxed": 2.48}, "calculated_static_permittivity_in_the_correction": 13.9, "charges": [{"charge": "0", "starting_structures": "42", "it_is": "a peroxide ion", "bonds": ["O–O at 1.494 Å"], "its_anions": [{"atom": "O", "its_metals_(and_how_many_O_each_has)": "Zn at 2.01 Å (4 O), Zn at 2.01 Å (4 O), Zn at 2.09 Å (5 O)", "Bader_charge_e": -0.74}, {"atom": "O", "its_metals_(and_how_many_O_each_has)": "Zn at 1.95 Å (4 O), In at 2.42 Å (6 O), Zn at 2.46 Å (5 O)", "Bader_charge_e": -0.69}], "from_the_chosen_site_Å": 3.27, "film's_change": {"furthest_move": "Zn by 0.49 Å", "bonds_broken": "1 Zn–O"}, "atoms_within_3.5_Å_xyz": "O 0.32 0.33 0.59; O -0.32 -0.33 -0.59; Zn -1.37 -0.33 1.64; Zn 0.37 2.30 0.18; Zn 0.75 -0.31 -2.22; Zn 2.02 -0.30 1.47; In -0.47 -2.74 -0.77; O -1.53 -2.25 1.08; O 1.53 -2.58 -0.15; O -0.86 0.06 -3.19; O 2.40 0.58 -2.23; O -0.78 0.67 3.18; O -3.27 -0.10 1.09", "its_own_atoms'_wavenumbers_cm⁻¹": [857, 434, 405, 334, 269, 253], "highest_filled_Kohn–Sham_level,_where_it's_over_the_valence_edge_and_lies_at_the_defect,_from_the_conduction_edge_eV": {"r²SCAN": -1.15, "HSE06, relaxed": -2.26}, "formation_energy_eV": {"r²SCAN": 0.92, "HSE06": 1.06, "DD-PBE0": 1.04, "HISS": 0.85, "HSE06, relaxed": 1.04}, "to_add_for_a_free_energy_eV": {"against": "0.2 bar of O₂"}}, {"charge": "−1", "starting_structures": "9", "its_anions": [{"atom": "O", "its_metals_(and_how_many_O_each_has)": "Ga at 1.86 Å (5 O), Zn at 1.95 Å (4 O), In at 2.06 Å (6 O)", "Bader_charge_e": -1.2, "spin": 0.14}], "atoms_with_at_least_0.1_of_the_hole's_spin": [{"atom": "O", "its_metals_(and_how_many_O_each_has)": "Zn at 1.91 Å (5 O), Zn at 2.01 Å (4 O), Zn at 2.23 Å (5 O), In at 2.24 Å (6 O)", "Bader_charge_e": -1.07, "spin": 0.39, "is_the_defect's_own_atom": false}, {"atom": "O", "its_metals_(and_how_many_O_each_has)": "Zn at 1.98 Å (5 O), Zn at 2.00 Å (5 O), Zn at 2.08 Å (4 O), In at 2.16 Å (6 O)", "Bader_charge_e": -1.18, "spin": 0.2, "from_the_first_Å": 2.47, "is_the_defect's_own_atom": false}, {"atom": "O", "its_metals_(and_how_many_O_each_has)": "Ga at 1.86 Å (5 O), Zn at 1.95 Å (4 O), In at 2.06 Å (6 O)", "Bader_charge_e": -1.2, "spin": 0.14, "from_the_first_Å": 2.4, "is_the_defect's_own_atom": true}], "from_the_chosen_site_Å": 1.99, "film's_change": {"furthest_move": "O by 0.88 Å", "move_over_0.5_Å": "1 O", "bonds_broken": "1 Zn–O", "bonds_made": "1 In–O"}, "atoms_within_3.5_Å_xyz": "O 0.00 0.00 0.00; Ga -1.78 -0.15 -0.49; Zn 1.39 -0.76 -1.14; In 0.68 0.20 1.93; O 2.36 0.01 0.45; O -1.15 -0.63 -2.19; O -2.29 1.52 0.41; O 0.57 -2.23 1.62; O -2.63 -1.09 0.89; O 0.35 2.35 2.16; O 1.94 2.44 -1.09; O 1.11 -2.70 -1.65; O -1.11 -0.43 3.15", "formation_energy_eV": {"r²SCAN": 0.32, "HSE06": 0.73, "DD-PBE0": 0.4, "HISS": 0.38, "HSE06, relaxed": 0.64}, "of_which_the_images'_correction_in_r²SCAN_eV": 0.11, "the_hole_as_it_relaxed_in_HSE06_directly,_with_that_method's_lengths_and_spins": {"its_anions": [{"atom": "O", "its_metals_(and_how_many_O_each_has)": "Ga at 1.86 Å (5 O), Zn at 1.96 Å (4 O), In at 2.04 Å (6 O)", "spin": 0.14}], "atoms_with_at_least_0.1_of_the_hole's_spin": [{"atom": "O", "its_metals_(and_how_many_O_each_has)": "Zn at 1.95 Å (5 O), Zn at 2.04 Å (4 O), Zn at 2.31 Å (5 O), In at 2.33 Å (6 O)", "spin": 0.59, "is_the_defect's_own_atom": false}, {"atom": "O", "its_metals_(and_how_many_O_each_has)": "Zn at 1.98 Å (5 O), Zn at 1.99 Å (5 O), Zn at 2.06 Å (4 O), In at 2.17 Å (6 O)", "spin": 0.17, "from_the_first_Å": 2.41, "is_the_defect's_own_atom": false}, {"atom": "O", "its_metals_(and_how_many_O_each_has)": "Ga at 1.86 Å (5 O), Zn at 1.96 Å (4 O), In at 2.04 Å (6 O)", "spin": 0.14, "from_the_first_Å": 2.35, "is_the_defect's_own_atom": true}], "from_the_chosen_site_Å": 1.95, "from_the_other_charges'_forms_Å": {"0": 3.8, "−2": 0.9}, "film's_change": {"furthest_move": "O by 0.84 Å", "move_over_0.5_Å": "1 O", "bonds_broken": "1 Zn–O", "bonds_made": "1 In–O and 1 Zn–O"}, "formation_energy_eV": {"HSE06, relaxed": 0.64}}}, {"charge": "−2", "starting_structures": "39", "it_is": "an oxide ion", "its_anions": [{"atom": "O", "its_metals_(and_how_many_O_each_has)": "Ga at 1.83 Å (5 O), In at 2.11 Å (6 O), In at 2.22 Å (6 O), Zn at 2.41 Å (4 O)", "Bader_charge_e": -1.3}], "from_the_chosen_site_Å": 2.54, "film's_change": {"furthest_move": "O by 0.91 Å", "move_over_0.5_Å": "3 O and 1 In", "bonds_broken": "2 In–O and 1 Zn–O", "bonds_made": "3 In–O, 1 Ga–O and 1 Zn–O"}, "atoms_within_3.5_Å_xyz": "O 0.00 0.00 0.00; Ga -1.47 0.60 -0.91; In 1.08 0.77 1.64; In -1.05 -1.51 1.25; Zn 2.00 -0.25 -1.33; O 1.10 -1.72 1.45; O -0.66 0.15 -2.53; O 2.62 0.72 0.18; O -2.73 -0.29 0.32; O -0.87 0.15 2.72; O -1.82 2.22 0.05; O -1.04 -2.74 -0.83; O 1.61 -2.07 -1.89; In -0.44 -1.90 -2.80; In 1.10 -3.24 -0.17", "its_own_atoms'_wavenumbers_cm⁻¹": [696, 368, 352], "formation_energy_eV": {"r²SCAN": -0.44, "HSE06": -0.47, "DD-PBE0": -1.16, "HISS": -1.32, "HSE06, relaxed": -0.57}, "of_which_the_images'_correction_in_r²SCAN_eV": 0.35, "to_add_for_a_free_energy_eV": {"against": "0.2 bar of O₂", "100 °C": 0.4}}], "between_the_charges'_forms_in_r²SCAN_Å": {"0 and −1": 3.8, "0 and −2": 4.3, "−1 and −2": 0.9}, "levels_from_the_conduction_edge_eV": {"(0/−2)": {"r²SCAN": -0.68, "HSE06": -0.76, "DD-PBE0": -1.1, "HISS": -1.09, "HSE06, relaxed": -0.8}, "(0/−1)": {"r²SCAN": -0.6, "HSE06": -0.33, "DD-PBE0": -0.64, "HISS": -0.47, "HSE06, relaxed": -0.4}, "(−1/−2)": {"r²SCAN": -0.76, "HSE06": -1.2, "DD-PBE0": -1.57, "HISS": -1.7, "HSE06, relaxed": -1.2}}, "those_levels_over_the_valence_edge_eV": {"(0/−2)": {"r²SCAN": 0.63, "HSE06": 1.62, "DD-PBE0": 2.07, "HISS": 2.22, "HSE06, relaxed": 1.68}, "(0/−1)": {"r²SCAN": 0.71, "HSE06": 2.06, "DD-PBE0": 2.54, "HISS": 2.83, "HSE06, relaxed": 2.08}, "(−1/−2)": {"r²SCAN": 0.54, "HSE06": 1.18, "DD-PBE0": 1.61, "HISS": 1.6, "HSE06, relaxed": 1.28}}, "correlation_energy_U,_the_second_electron's_level_less_the_first's_eV": {"r²SCAN": -0.16, "HSE06": -0.88, "DD-PBE0": -0.93, "HISS": -1.22, "HSE06, relaxed": -0.8}, "stablest_of_these_charges_at_the_conduction_edge,_before_any_hop": {"r²SCAN": "−2", "HSE06": "−2", "DD-PBE0": "−2", "HISS": "−2", "HSE06, relaxed": "−2"}, "those_methods_agree_on_it": true, "note_on_the_runs": "A run of rough relaxations has up to four, with the time of all and the steps of the longest.", "run_times": ["rough r²SCAN relaxations of a search, in our DFT code, 35 runs (168 to 169 atoms): 168 to 2,091 s each on 4 vCPUs (AMD EPYC, Intel Xeon).", "relaxations with a learned potential, and not DFT, 2 runs (169 atoms): 6 to 8 s each on one shared H100.", "r²SCAN relaxation and single point, in our DFT code, 4 runs (169 atoms): 268 to 764 s each on 8 vCPUs (AMD EPYC, Intel Xeon).", "single points in HSE06, DD-PBE0, HISS, with the search for lower states, in our DFT code, 4 runs (169 atoms): 41 to 183 s each on one H100.", "HSE06 relaxation and single point, in our DFT code, 5 runs (169 atoms): 22 to 84 s each on one H100.", "r²SCAN force constants by finite differences, in our DFT code, 3 runs (168 to 169 atoms): 188 to 607 s each on 8 vCPUs (AMD EPYC, Intel Xeon).", "the molecule O₂ in each method, in our DFT code (2 atoms): 46 s on one H200.", "rough r²SCAN relaxations of a search, in our DFT code (168 atoms): 7 s on one H200.", "r²SCAN relaxation and single point, in our DFT code (168 atoms): 14 s on one H200.", "single points in HSE06, DD-PBE0, HISS, with the search for lower states, in our DFT code (168 atoms): 46 s on one H200.", "HSE06 relaxation and single point, in our DFT code (168 atoms): 28 s on one H200.", "single points in r²SCAN, HSE06, DD-PBE0, HISS, with the search for lower states, in our DFT code (168 atoms): 146 s on one H200.", "single points in HSE06, with the search for lower states, in our DFT code (168 atoms): 36 s on one H200."]}